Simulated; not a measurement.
{"formula": "Ba2H2Se", "space_group": "P-3m1", "property": "lattice thermal conductivity", "of": {"temperature_K": 600}, "method": {"name": "the phonons' Boltzmann equation with three-phonon, four-phonon and isotope scattering, and wave-like tunnelling between branches, on forces from r²SCAN+rVV10", "program": "The DFT code, phono3py 4.13 and FourPhonon 1.3, with our own scripts for the force constants", "known_error": "In our tests near 300 K, some in PBEsol, crystals that were too anharmonic for this method or had imaginary modes came out at 0.3 to 4 times the measured value."}, "notes": ["The crystal is taken as perfectly ordered, and any mixing of its elements on one kind of site, as in a solid solution, would usually lower the conductivity, and greatly if their masses differ widely.", "Wavevectors q are in the reciprocal axes of the conventional cell.", "The remaining notes are on the crystal's structure and ground state.", "The gap in r²SCAN+rVV10 is typically 20 to 30% too narrow, by our tests."], "caution": "Some of these results are doubtful; see the notes after them.", "values": {"conductivity_W_per_m_K": null}, "structure": {"cell": {"a": 4.565, "c": 7.487}, "sites": [["Ba", "2d", "1/3", "2/3", 0.2585], ["H", "2d", "1/3", "2/3", 0.6194], ["Se", "1a", 0, 0, 0]], "relaxed_in": "r²SCAN+rVV10", "starting_structure": "a calculated one from the Alexandria database"}, "ground_state": {"method": "r²SCAN+rVV10", "program": "dft", "energy_above_hull_meV_per_atom": 40, "magnetic_order": "none"}, "notes_on_the_results": {"notes": ["The conductivity isn't settled, since in displacements as large as thermal motion's at 600 K the cubic forces are 30.6% of the harmonic ones, and we trust force constants of the lattice at rest only up to 30%. Its phonons' widths are on average 6.8% of their frequencies. The fitted force constants give no imaginary phonon.", "The solution itself came to 3.58 W/(m K), as a mean over directions. That and the figures below may be far off, and count as no values. In our tests, crystals that were too anharmonic mostly came out at 0.4 to 0.9 times their measured conductivities, but CuI at 4 times. The force constants were fitted to the forces in 114 randomly displaced supercells, with Born charges found by perturbation theory with r²SCAN.", "By direction, the solution came to 3.65 W/(m K) in the plane of a and b, and 3.44 along c.", "The heat capacity is 1.41 MJ/(m³ K). In displacements as large as classical thermal motion's, the cubic forces are 31% of the harmonic ones. The strongest bonds set that figure, which says little of a loosely held atom. Over all the modes, most of which carry little heat, the phonons' widths are on average 6.8% of their frequencies. Four-phonon collisions make 15% of the scattering of those that carry the heat.", "Half of the heat is carried by phonons below 47 cm⁻¹, and nine tenths below 86, in a spectrum that reaches 912 and whose widest gap runs from 176 to 546. Half is carried by free paths of over 23 nm, in modes that hold 3.0% of the heat capacity. Half is carried by phonons that are faster than 1.9 km/s, and half by those that live longer than 12 ps. These medians follow whichever modes still carry the heat, so more scattering can raise them.", "By frequency, in steps of 20 cm⁻¹ from zero, the shares of the heat are 13, 28, 27, 20, 7 and 3%, with 3% above 120. By branch, counted from the lowest at each wavevector, the first 6 carry 38, 25, 22, 4, 5 and 3%, and the other 9 together 3%.", "These are the 8 modes with the largest shares of the heat on this mesh of 2,601 wavevectors, each with its number of equivalent wavevectors, its frequency, speed and lifetime, and their joint share: branch 1 at q = (0, 1/17, 1/9), ×6, 13 cm⁻¹, 1.9 km/s, 230 ps, 2.6%; branch 3 at q = (1/17, 0, 0), ×6, 18 cm⁻¹, 3.6 km/s, 50 ps, 2.4%; branch 1 at q = (1/17, 1/17, 0), ×6, 16 cm⁻¹, 1.9 km/s, 200 ps, 1.9%; branch 3 at q = (1/17, 0, 1/9), ×6, 25 cm⁻¹, 3.6 km/s, 43 ps, 1.8%; branch 3 at q = (0, 0, 1/9), ×2, 19 cm⁻¹, 3.7 km/s, 84 ps, 1.6%; branch 2 at q = (0, 1/17, 1/9), ×6, 14 cm⁻¹, 2.1 km/s, 83 ps, 1.2%; branch 1 at q = (1/17, 0, 1/9), ×6, 14 cm⁻¹, 2.1 km/s, 81 ps, 1.1%; branch 1 at q = (1/17, 1/17, 1/9), ×12, 20 cm⁻¹, 2.1 km/s, 45 ps, 1.1%. The modes nearest Γ also stand for the longer waves that the mesh misses, so their shares, and those of the lowest frequencies, depend on the mesh.", "It would be 21% higher without four-phonon scattering, 1% higher with one isotope of each element, and 1% lower by relaxation times, which treat every collision as resisting the flow. Tunnelling between modes gives 5% of it, or 0.16 W/(m K), which is left out of the shares of the heat above. Our own correction for the longest sound waves, which phono3py's mesh samples poorly, gives 6% of the conductivity. In grains of 100 nm, whose walls scatter every phonon, it is 2.62 W/(m K), or 73% as much. That includes 0.17 W/(m K) of tunnelling, which was calculated again with the walls' scattering added to the modes' widths. Of the heat in those grains, tunnelling aside, half is carried below 55 cm⁻¹ and nine tenths below 94, and the lowest three branches carry 80%. With tunnelling, the conductivity within such a grain is 2.72 W/(m K) along a, 2.72 along b and 2.42 along c. Tunnelling isn't calculated again for the mean values without four-phonon scattering and with one isotope of each element, but is held at 0.16 W/(m K).", "By the fitted force constants, the lowest optical mode at Γ is 72 cm⁻¹, moving the atoms mostly perpendicular to c, with 100% of its kinetic energy on Ba; and the lowest mode of the waves that double the cell, at A, is 38 cm⁻¹, moving the atoms mostly perpendicular to c, with 73% of its kinetic energy on Ba and 27% on Se. Under 40 cm⁻¹ the fit can be off by tens of cm⁻¹, and can hide a weak instability. A mode can be low because its atoms are heavy, so these shares needn't show which atom is held most loosely.", "At 600 K its phonons are strongly damped. Heat then also shifts their frequencies, which is left out, and can change the value by a third or more. Hydrogen's zero-point motion is large, and its effect on the force constants is left out. In our test, r²SCAN gave LiH 1.5 times its measured conductivity, and NaH 3 times a pressed pellet's.", "A separate calculation of its harmonic spectrum, by frozen waves, found no imaginary mode at its own wavevectors."]}, "run_times": {"this_property": ["Drawing of randomly displaced supercells: 1 s on 4 vCPUs (AMD EPYC).", "r²SCAN+rVV10 single point, 58 runs: from 3 s (30 atoms, 2×2×2 k-mesh) to 22 s (30 atoms, 3×3×3 k-mesh) on 16 vCPUs, summing to 8.2 min.", "r²SCAN+rVV10 single point, 60 runs: from 4 s to 20 s (both of those: 20 atoms, 2×2×2 k-mesh) on 4 vCPUs, summing to 7.6 min.", "r²SCAN DFPT permittivity and Born charges with their ground state (5 atoms, 144 k-points, further k-points of its own for the field's response): 8 s on 4 vCPUs (AMD EPYC).", "phono3py and FourPhonon, phonon Boltzmann transport with three-phonon scattering and randomly sampled four-phonon processes, after a fit of force constants to given forces (5 atoms, 2,601 three-phonon q-points): 2.4 min on 16 vCPUs (Intel Xeon).", "Together these used 3.3 vCPU-hours."]}}